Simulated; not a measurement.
{"formula": "RhIrTaO6", "space_group": "P4_2nm", "property": "electric field gradients and quadrupole couplings", "method": {"name": "r²SCAN", "program": "dft", "known_error": "These runs use the DFT code's usual PAW data, as the ground state did."}, "notes": ["The gradients are for atoms at rest. Vzz is the tensor's principal value of largest size. A coupling is the size of eQVzz/h, for the isotope's tabulated quadrupole moment Q (Stone, IAEA, INDC(NDS)-0833, 2021). A site's number counts its element's sites in the structure's order.", "Spin–orbit coupling is left out, which can move the gradients at and beside Ir and Ta. In our tests it moved some heavy elements' by next to nothing, and Bi's in Bi₂Se₃ by over half.", "The gradients are those of the magnetic state, whose order, uneven filling of the orbitals or slight distortion can give a site a gradient or an asymmetry that the structure's symmetry forbids. Where it makes a site's atoms differ, the largest is given. An NQR line leaves out the hyperfine field of that order, which would split it.", "The gradient at Ir depends on how its open d shell is filled, which spin–orbit coupling, left out here, can change. In our tests on four salts of Fe with nearly degenerate d orbitals, the splittings were mostly 1.6 to 3 times too large.", "The remaining notes are on the crystal's structure and ground state.", "Without a U, r²SCAN can turn an insulating oxide or halide with moments into a metal.", "The magnetic orders were compared without spin–orbit coupling, which is strong on Ir, and can change which is lowest.", "r²SCAN can give a metal moments that are too large, or that the real one lacks, and can choose the wrong order."], "caution": "Some of these results are doubtful; see the notes after them.", "structure": {"cell": {"a": 4.646, "c": 9.204}, "sites": [["Rh", "2a", 0, 0, 0], ["Ir", "2a", 0, 0, 0.3383], ["Ta", "2a", 0, 0, 0.6692], ["O", "4c", 0.1951, 0.1951, 0.1707], ["O", "4c", 0.1965, 0.1965, 0.5077], ["O", "4c", 0.2016, 0.2016, 0.8302]], "relaxed_in": "r²SCAN", "starting_structure": "a calculated one from the Alexandria database"}, "values": {"sites": {"Rh": {"Vzz_1e21_V_per_m2": -3.17, "asymmetry": 0.26}, "Ir": {"Vzz_1e21_V_per_m2": -16.3, "asymmetry": 0.99, "isotope": "191Ir", "quadrupole_coupling_size_MHz": 322, "highest_NQR_line_MHz": 185}, "Ta": {"Vzz_1e21_V_per_m2": 6.8, "asymmetry": 0.27, "isotope": "181Ta", "quadrupole_coupling_size_MHz": 521, "highest_NQR_line_MHz": 111}, "O1": {"Vzz_1e21_V_per_m2": -8.73, "asymmetry": 0.42, "isotope": "17O", "quadrupole_coupling_size_MHz": 5.4, "highest_NQR_line_MHz": 1.57}, "O2": {"Vzz_1e21_V_per_m2": 8.5, "asymmetry": 0.77, "isotope": "17O", "quadrupole_coupling_size_MHz": 5.26, "highest_NQR_line_MHz": 1.44}, "O3": {"Vzz_1e21_V_per_m2": 8.15, "asymmetry": 0.72, "isotope": "17O", "quadrupole_coupling_size_MHz": 5.05, "highest_NQR_line_MHz": 1.4}}}, "ground_state": {"method": "r²SCAN", "program": "dft", "energy_above_hull_meV_per_atom": 45, "magnetic_order": "ferromagnetic"}, "notes_on_the_results": {"notes": ["By Löwdin's projections in the DFT code, Ir's d orbitals hold 7.03 electrons, and dxy + dx²−y² − (dxz + dyz)/2 − dz² is −0.16, with z along the axis of Vzz. These counts move charge from anions to cations, so they compare only between sites with like neighbours, and to about 0.03 electron. A positive imbalance makes Vzz more positive, but uneven p orbitals, which aren't counted, often outweigh it.", "The gradient at Ir is less sure than the known error says.", "At Rh, Ta, O1, O2 and O3, a coarser mesh of k-points may change the gradient by up to a quarter, or by 0.04 × 10²¹ V/m² where it is small.", "Where the asymmetry is near 1, Vzz's sign and axis say little."]}, "run_times": {"this_property": ["r²SCAN single point with electric field gradients (18 atoms, 968 k-points, spin-polarised): 2.6 min on 4 vCPUs (Intel Xeon).", "r²SCAN single point with electric field gradients on a coarser k-mesh as a check (18 atoms, 432 k-points, spin-polarised): 3.7 min on 4 vCPUs (Intel Xeon).", "r²SCAN single point (18 atoms, 512 k-points, spin-polarised): 39 s on 16 vCPUs (AMD EPYC).", "Together these used 36 vCPU-minutes."]}}